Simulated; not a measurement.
{"formula": "VRhPt4", "space_group": "Cmc2_1", "property": "relaxed structure and formation energy", "method": {"name": "r²SCAN", "program": "our DFT code", "known_error": "On magnetic metals in our tests, it missed measured formation enthalpies by 0.08 eV per atom and volumes by 2% on average. Its competing phases and elements may have used any of our builds. Put on one zero, their energies agreed within 0.13 meV per atom in nine of ten, but about one magnetic run in fifty ended in another state."}, "notes": ["A learned potential took the relaxation's first steps, and DFT finished it. No distortion of lower symmetry was looked for, except any that an order of spins or orbitals brings, so the crystal may be unstable against one.", "The values with spin–orbit coupling rest on a further run, with no atom moved and the spins started along c. All the others leave it out. In our tests on six compounds, our DFT code and VASP differed by 0.01 eV per atom on average in the coupling's effect on the formation energy.", "The hull is built from a list of measured and predicted phases of these elements, in the same method. Most of those were relaxed by a learned potential and then loosely by DFT, which in a few left the potential's cell as it was.", "In our tests the cohesive energies of 22 transition metals missed by 0.4 eV per atom on average, and a compound carries its elements' errors in proportion.", "The states at the Fermi level are averaged over about 0.1 eV.", "A label such as Pt1 counts that element's sites, in the structure's order.", "The formation energy is relative to bcc V, fcc Rh and fcc Pt.", "Our list of phases has no other structure of this formula, so none was compared."], "caution": "Some of these results are doubtful; see the notes after them.", "values": {"formation_energy_eV_per_atom": -0.381, "energy_above_hull_meV_per_atom": 12, "cohesive_energy_eV_per_atom": 5.85, "band_gap_eV": 0.0, "states_at_fermi_level_per_eV_per_atom": 0.79, "unenhanced_sommerfeld_coefficient_mJ_per_K2_per_mol_of_atoms": 1.87, "density_g_per_cm3": 17.72, "volume_Å3_per_atom": 14.59, "magnetic_order": "ferrimagnetic", "kind_of_order_is_decided_in_this_method": false, "net_moment_μB_per_formula_unit": 0.05, "formation_energy_with_spin_orbit_eV_per_atom": -0.37, "band_gap_with_spin_orbit_eV": 0.0, "states_at_fermi_level_with_spin_orbit_per_eV_per_atom": 0.84, "dimensions_of_bonding": 3, "is_polar": true, "nearest_neighbours_Å": {"Pt–Pt": 2.65, "V–Pt": 2.65, "V–Rh": 2.65, "Rh–Pt": 2.66}, "neighbours": {"V": "9 Pt at 2.65 to 2.85 Å and 3 Rh (2 at 2.65 and 1 at 2.80 Å) [cuboctahedron]", "Rh": "3 V (2 at 2.65 and 1 at 2.80 Å) and 9 Pt at 2.66 to 2.85 Å [cuboctahedron]", "Pt1": "2 Rh at 2.73 Å, 8 Pt at 2.73 to 2.83 Å and 2 V at 2.74 and 2.85 Å [cuboctahedron]", "Pt2": "2 V at 2.65 Å, 7 Pt at 2.65 to 2.83 Å and 3 Rh (1 at 2.66 and 2 at 2.77 Å) [cuboctahedron]", "Pt3": "7 Pt at 2.65 to 2.85 Å, 3 V (1 at 2.69 and 2 at 2.74 Å) and 2 Rh at 2.71 Å [cuboctahedron]", "Pt4": "2 Rh at 2.69 and 2.85 Å, 8 Pt at 2.71 to 2.85 Å and 2 V at 2.74 Å [cuboctahedron]"}, "shortest_distances_of_other_pairs_Å": {"V–V": 3.83, "Rh–Rh": 3.83}, "lowest_mixture_of_other_formulas": [{"formula": "VPt5", "space_group": "Cmmm", "share_of_atoms": 0.375, "formation_energy_eV_per_atom": -0.39, "structure_is_from": "Alexandria"}, {"formula": "VRh4Pt4", "space_group": "I4/mmm", "share_of_atoms": 0.375, "formation_energy_eV_per_atom": -0.308, "structure_is_from": "our own calculations"}, {"formula": "VPt3", "space_group": "Pm-3m", "share_of_atoms": 0.25, "formation_energy_eV_per_atom": -0.524, "structure_is_from": "the Materials Project"}], "energy_above_that_mixture_meV_per_atom": 12}, "structure": {"cell": {"a": 3.831, "b": 11.724, "c": 7.797}, "sites": [["V", "4a", 0, 0.1709, 0], ["Rh", "4a", 0, 0.3321, 0.2646], ["Pt", "4a", 0, 0.0021, 0.7574], ["Pt", "4a", 0, 0.173, 0.5077], ["Pt", "4a", 0, 0.3308, 0.7517], ["Pt", "4a", 0, 0.4956, 0.5075]], "relaxed_in": "r²SCAN", "before_relaxation": {"source": "a calculated one from the Alexandria database", "space_group": "Cmc2_1", "cell": {"a": 3.862, "b": 11.795, "c": 7.863}, "sites": [["V", "4a", 0, 0.1709, 0], ["Rh", "4a", 0, 0.3323, 0.2626], ["Pt", "4a", 0, 0.0018, 0.7562], ["Pt", "4a", 0, 0.1734, 0.5067], ["Pt", "4a", 0, 0.331, 0.7514], ["Pt", "4a", 0, 0.4949, 0.5064]]}}, "notes_on_the_results": {"notes": ["Another order lies about as low in the rougher runs, and the net moment is small, so the kind of order isn't decided.", "DFT often gives a metal weak moments that the real one lacks, so this one's may not be real.", "Spin–orbit coupling takes its largest spin moment from 0.63 to 0.41 μB."]}, "run_times": {"relaxation_and_ground_state": ["The learned potential PET-OMat, first guess at the structure, which DFT may not use (12 atoms): 10 s on 4 vCPUs (AMD EPYC).", "Our DFT code, r²SCAN single point, 4 runs (12 atoms): from 24 s (48 k-points, spin-polarised) to 66 s (240 k-points, spin-polarised, light settings) on 4 vCPUs (AMD EPYC), summing to 2.9 min.", "Our DFT code, r²SCAN single point, 9 runs: from 18 s (12 atoms, 640 k-points) to 2.1 min (24 atoms, 320 k-points, spin-polarised) on 16 vCPUs (AMD EPYC), summing to 7.5 min.", "Our DFT code, r²SCAN relaxation, 4 runs: from 29 s (12 atoms, 640 k-points, 5 steps) to 2.5 min (24 atoms, 320 k-points, spin-polarised, 4 steps) on 16 vCPUs (AMD EPYC), summing to 5.2 min.", "Our DFT code, r²SCAN single point, 8 runs (spin-polarised, light settings): from 2.2 min (12 atoms, 240 k-points) to 6.5 min (24 atoms, 120 k-points) on 16 vCPUs (AMD EPYC), summing to 36 min.", "Our DFT code, r²SCAN single point with band energies (12 atoms, 640 k-points, bands at 204 k-points, spin-polarised): 68 s on 16 vCPUs (AMD EPYC).", "Our DFT code, r²SCAN single point with density of states (12 atoms, 108 k-points, 864-point k-mesh for the density of states, spin-polarised): 34 s on 16 vCPUs (AMD EPYC).", "Our DFT code, r²SCAN+SOC single point with density of states (12 atoms, 108 k-points, 864-point k-mesh for the density of states): 1.9 min on 16 vCPUs (AMD EPYC).", "Together these used 14 vCPU-hours."]}}